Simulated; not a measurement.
{"material": "Im-3m K(100) on Fm-3m PmPo(100)", "family": "joints between two conductors", "design": {"substrate": "PmPo", "film": "K", "fit": 1}, "method": "One abrupt interface between two stoichiometric slabs in vacuum, at 0 K, with the film strained to the substrate. Indices are on the axes of each space group's standard setting. Each crystal was relaxed beforehand in r²SCAN+rVV10 in VASP. The learned potential PET-MAD ranked its faces and endings, and with D3 chose the arrangement, and but for magnetic metals and some other magnets set the film's thinning and inner displacements and each slab's far face, which DFT holds as they are. r²SCAN+rVV10 in our DFT code (PAW, 480 eV, dipole correction) relaxed up to 6 Å on each side of the interface, and the same atoms of each slab alone, for up to three pairs of endings. The values are those of the pair with the highest work of separation less the cost of its two cuts, which is the potential's less what the bare slabs gain in DFT.", "check_against_measurements": {"summary": "The works were compared with published values for 30 pairs. The 6 pairs of solid elements, whose values rest on estimated surface energies, were 0.27 J/m² off (root mean square), but the 24 of a metal on a carbide, nitride or boride, mostly measured as liquid drops and then raised by 28% (the median by which the solid metals' calculated surface energies exceed their liquids' measured surface tensions), were 1.3 J/m² too high on average, and their differences hardly beat predicting none (1.15 against 1.26 J/m²). The work functions of 41 faces, nearly all of elements, were 0.31 eV off, and 0.11 eV too low on average. Works between other compounds, and the distance, are unchecked. About a fifth of the library was added after this comparison: most of its magnets, ordered alloys and semimetals, every crystal of over 24 atoms, and those with Pr, Nd or a noble gas.", "properties": {"work of separation": {"bar": "missed, with an error in a change of 1.18 J/m², against a bar of 0.45 and 1.44 for predicting no change", "least_change_taken_as_resolved": "1.45 J/m²"}, "contact potential": {"bar": "missed, with an error in a change of 0.41 eV, against a bar of 0.30 and 0.82 for predicting no change", "least_change_taken_as_resolved": "0.45 eV"}}}, "warnings": ["The 4f electrons of Pm are held in the core, as for a trivalent atom, by pslibrary's PAW files with an added f projector that was set by agreement with VASP.", "Nothing tests how far the two crystals would react in time, or whether this interface could be grown. Other faces, endings or oxygen contents can give very different values."], "caution": "Some of these results are doubtful; see the notes after them.", "substrate": {"formula": "PmPo", "space_group": "Fm-3m", "lattice_lengths_A": [6.436, 6.436, 6.436], "face": "(100)", "cells_in_the_ending": 1, "outer_planes_before_relaxing": "PmPo, PmPo at 3.2 Å", "on_the_relaxed_bare_face": "each element's outermost atom lies at a depth of 0.0 Å for Po and 0.8 Å for Pm", "bare_work_function_eV": 3.34}, "film": {"formula": "K", "space_group": "Im-3m", "lattice_lengths_A": [5.304, 5.304, 5.304], "face": "(100)", "cells_in_the_ending": 1, "outer_planes_before_relaxing": "K, K at 2.7 Å", "note": "The lattice lengths are the unstrained crystal's, and the bare levels the strained film's.", "bare_work_function_eV": 2.28}, "fit": "4 cells of K(100) on 5 of PmPo(100), with [010] along [01-3], in 103.6 Å² and 60 atoms; the film is strained by −4.1% and −4.1% in the plane and +8.0% along its normal", "values": {"work_of_separation_J_per_m2": 0.36, "shortest_distance_across_A": 3.4, "contact_potential_eV": -1.06}, "standard_errors": {}, "definitions": {"work_of_separation_J_per_m2": "The energy to part the interface into two relaxed slabs, with the film still strained.", "shortest_distance_across_A": "The shortest distance between an atom of the substrate and one of the film.", "contact_potential_eV": "The film's work function less the substrate's, on the bare faces that join."}, "search": ["the learned potential PET-MAD, with D3's dispersion, relaxed 32 placings, and has a work of separation of 0.31 J/m² for this one", "PmPo ends, before relaxing and in one cell of its face, in PmPo, PmPo at 3.2 Å", "the potential has no spin, and was given La in place of Pm"], "other_endings": [], "bonding": "shortest distance across 3.40 Å (K–Po, the film's atom first); contacts within 1.17 times their covalent radii and 0.7 Å of both atoms' shortest: K–Po 6.8 per nm² at 3.40–3.93 Å, K–Pm 1.9 per nm² at 3.76–4.23 Å", "structure": {"cell_A": [[4.551, 9.102, 0.0], [-9.102, 4.551, 0.0], [0.0, 0.0, 38.4]], "symbols": "Pm Po Pm Po Pm Po Pm Po Pm Po Pm Po Pm Po Pm Po Pm Po Pm Po Pm Po Pm Po Pm Po Pm Po Pm Po Pm Po Pm Po Pm Po Pm Po Pm Po K K K K K K K K K K K K K K K K K K K K", "substrate_atoms": 40, "positions_from_the_learned_potential_A": [[-2.26, 6.83, 7.26], [-4.54, 4.55, 6.65], [-4.54, 4.55, 10.14], [-2.27, 6.83, 10.4], [-2.26, 6.81, 13.73], [-4.55, 4.53, 13.38], [-4.58, 4.54, 16.54], [-2.28, 6.8, 17.1], [-2.26, 11.38, 7.26], [-4.54, 9.1, 6.65], [-4.54, 9.1, 10.14], [-2.27, 11.38, 10.4], [-2.27, 11.37, 13.84], [-4.55, 9.09, 13.4], [-4.55, 9.1, 16.56], [-2.29, 11.37, 17.32], [-6.81, 6.83, 7.26], [-9.09, 4.55, 6.65], [-9.09, 4.55, 10.14], [-6.82, 6.83, 10.4], [-6.82, 6.81, 13.84], [-4.54, 13.64, 13.35], [-4.53, 13.64, 16.49], [-6.83, 6.81, 17.33], [2.29, 6.83, 7.26], [0.01, 4.55, 6.65], [0.01, 4.55, 10.14], [2.28, 6.83, 10.4], [2.29, 6.82, 13.8], [0.01, 4.53, 13.39], [0.01, 4.52, 16.55], [2.27, 6.84, 17.24], [-2.26, 2.28, 7.26], [0.01, 9.1, 6.65], [0.01, 9.1, 10.14], [-2.27, 2.28, 10.4], [-2.27, 2.26, 13.82], [0.01, 9.1, 13.4], [-0.0, 9.11, 16.57], [-2.27, 2.26, 17.29], [-4.57, 2.67, 31.75], [-1.15, 3.81, 28.89], [-4.57, 2.67, 26.03], [-1.14, 3.8, 23.3], [-4.53, 2.6, 20.34], [-2.29, 7.22, 31.75], [1.12, 8.36, 28.89], [-2.29, 7.23, 26.03], [1.21, 8.38, 23.27], [-2.29, 7.32, 20.58], [-0.02, 0.4, 31.75], [-5.71, 6.08, 28.89], [-0.02, 0.4, 26.03], [-5.72, 6.04, 23.28], [0.02, 0.53, 20.32], [2.26, 4.95, 31.75], [-3.43, 10.63, 28.89], [2.26, 4.95, 26.03], [-3.45, 10.72, 23.26], [2.27, 4.84, 20.36]], "relaxed_positions_A": [[-2.26, 6.83, 7.26], [-4.54, 4.55, 6.65], [-4.54, 4.55, 10.14], [-2.27, 6.83, 10.4], [-2.27, 6.82, 13.97], [-4.56, 4.53, 13.36], [-4.57, 4.54, 16.5], [-2.27, 6.8, 17.2], [-2.26, 11.38, 7.26], [-4.54, 9.1, 6.65], [-4.54, 9.1, 10.14], [-2.27, 11.38, 10.4], [-2.27, 11.38, 14.12], [-4.55, 9.1, 13.36], [-4.55, 9.1, 16.51], [-2.29, 11.36, 17.42], [-6.81, 6.83, 7.26], [-9.09, 4.55, 6.65], [-9.09, 4.55, 10.14], [-6.82, 6.83, 10.4], [-6.83, 6.82, 14.13], [-4.54, 13.65, 13.33], [-4.53, 13.63, 16.43], [-6.83, 6.81, 17.43], [2.29, 6.83, 7.26], [0.01, 4.55, 6.65], [0.01, 4.55, 10.14], [2.28, 6.83, 10.4], [2.28, 6.82, 14.08], [0.02, 4.53, 13.36], [0.01, 4.52, 16.51], [2.28, 6.84, 17.35], [-2.26, 2.28, 7.26], [0.01, 9.1, 6.65], [0.01, 9.1, 10.14], [-2.27, 2.28, 10.4], [-2.27, 2.26, 14.1], [0.01, 9.11, 13.37], [0.0, 9.1, 16.51], [-2.26, 2.25, 17.38], [-4.55, 2.68, 31.97], [-1.14, 3.82, 29.11], [-4.55, 2.68, 26.25], [-1.14, 3.8, 23.34], [-4.53, 2.6, 20.26], [-2.27, 7.23, 31.97], [1.14, 8.37, 29.11], [-2.28, 7.23, 26.25], [1.21, 8.37, 23.31], [-2.27, 7.31, 20.56], [0.0, 0.41, 31.97], [-5.69, 6.09, 29.11], [-0.0, 0.41, 26.25], [-5.72, 6.05, 23.33], [-0.01, 0.58, 20.15], [2.28, 4.96, 31.97], [-3.41, 10.64, 29.11], [2.28, 4.96, 26.25], [-3.44, 10.72, 23.31], [2.28, 4.82, 20.28]], "largest_force_eV_per_A": 0.048}, "notes_on_the_results": {"warnings": ["In the joined cell, through much of the slab of PmPo, some distances between neighbours have changed by about 0.5 Å beyond any strain, so it may no longer have the structure that is named."]}, "run_times": ["structure search with the learned potential PET-MAD and D3 (60 atoms): 55 s on 16 vCPUs (AMD EPYC).", "r²SCAN+rVV10 relaxation of a slab in our DFT code, 3 runs (20 to 60 atoms): 62 to 1,081 s each on 16 vCPUs (Intel Xeon).", "r²SCAN+rVV10 single point of a slab in our DFT code, 3 runs (20 to 60 atoms): 79 to 1,410 s each on 16 vCPUs (Intel Xeon)."]}